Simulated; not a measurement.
{"formula": "CeAuCd", "space_group": "P-62m", "property": "magnetic ground state among collinear orders", "method": {"name": "r²SCAN", "program": "dft", "known_error": "On compounds of Ce, Yb and the actinides in our tests, it told rightly whether a magnet has a net moment or is an antiferromagnet in 29 of 41, and gave moments to 30 of 43 that have no magnetic order."}, "notes": ["The moments are spins alone, and a site's is that within a sphere whose radius is about 0.4 of its atom's shortest bond.", "The values with spin–orbit coupling rest on a further run, with no atom moved and the spins started along c. All the others leave it out. A small change in Ce's spin doesn't show that the coupling matters little.", "The polarisation is averaged over about 0.1 eV.", "r²SCAN leaves the 4f electron of trivalent Ce at the Fermi level, which can make an insulator a metal. A partly filled 4f shell has several states in r²SCAN, and a calculation can end in one that is up to 0.1 eV per atom above the lowest.", "r²SCAN can give a metal moments that are too large, or that the real one lacks, and can choose the wrong order.", "The moment on Ce is the spin alone, without the orbital moment, which opposes the spin and is usually larger."], "caution": "Some of these results are doubtful; see the notes after them.", "values": {"magnetic_order": "ferromagnetic", "kind_of_order_is_decided_in_this_method": false, "net_moment_μB_per_formula_unit": 1.21, "magnetisation_T": 0.19, "site_moments_μB": {"Ce": 1.05}, "spin_polarisation_at_fermi_level_percent": 14, "with_spin_orbit": {"sizes_of_spin_moments_μB": {"Ce": 0.94}, "net_spin_moment_μB_per_formula_unit": 1.04}, "without_it_on_the_same_k_points": {"sizes_of_spin_moments_μB": {"Ce": 1.04}, "net_spin_moment_μB_per_formula_unit": 1.17}, "list_of_orders": [{"order": "parallel spins", "energy_meV_per_magnetic_atom": 0}, {"order": "spins opposed in none of the Ce–Ce pairs at 4.08 Å, 1/3 at 4.14 Å and 2/3 at 5.56 Å", "energy_meV_per_magnetic_atom": 2.4}, {"order": "spins opposed in none of the Ce–Ce pairs at 4.08 Å, 2/3 at 4.14 Å and 2/3 at 5.56 Å", "energy_meV_per_magnetic_atom": 11.8}, {"order": "spins opposed in half of the Ce–Ce pairs at 4.08 Å, none at 4.14 Å and none at 5.56 Å", "energy_meV_per_magnetic_atom": 17.0}, {"order": "spins opposed in all of the Ce–Ce pairs at 4.08 Å, 2/3 at 4.14 Å and 2/3 at 5.56 Å", "energy_meV_per_magnetic_atom": 33}]}, "structure": {"cell": {"a": 7.917, "c": 4.074}, "sites": [["Ce", "3f", 0.4085, 0, 0], ["Au", "1a", 0, 0, 0], ["Au", "2d", "1/3", "2/3", 0.5], ["Cd", "3g", 0.7467, 0, 0.5]], "relaxed_in": "r²SCAN", "starting_structure": "a measured one from the Crystallography Open Database"}, "ground_state": {"method": "r²SCAN", "program": "dft", "energy_above_hull_meV_per_atom": 0}, "notes_on_the_results": {"notes": ["By their coarse meshes of k-points, the list's energies can be several meV off.", "One compound that might be among its lowest competing phases, Ce₆Au₁₁Cd₇ (from our own calculations, space group Cm, with 24 atoms in its primitive cell), went uncalculated, so the energy above the hull may be too low.", "Learned potentials relaxed some other structures of this formula and put them higher, and DFT didn't calculate them, so one may still be lower.", "The magnetic order is undecided, since the lowest states are too close to rank with confidence. One of them has opposed spins and no net moment, and the values are for another.", "This is the lowest state found from nine collinear starts. The list's distances and energies, per Ce, are from rougher runs with fewer k-points, on the structure relaxed from parallel spins. With the two compared states relaxed and with the full k-points, the best other state lies 1.4 meV per Ce higher. The list leaves out further states, from +38 up.", "Spin–orbit coupling takes the ground state's density of states at the Fermi level from 0.85 to 1.56 per eV per atom. So large a change may come from a sharp peak, and is then unreliable."]}}